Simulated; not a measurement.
{"formula": "Co2ZnGa2", "space_group": "P4/mbm", "property": "magnetocrystalline anisotropy and orbital moments", "method": {"name": "r²SCAN with spin–orbit coupling, in the projected form, by second variation, summed by tetrahedra, without the spins' canting", "program": "dft", "known_error": "On 20 ferromagnetic metals in our tests, given their measured structures and orders, it had the measured easy direction for 16 and the anisotropy constant within a factor of two for 10, but another order can reverse its sign. r²SCAN has no unique form for spins that can tilt. On 60 random magnets with small cells, in the DFT code but with smearing, older PAW data and coarser k-meshes, the spin–orbit part in its multicollinear form, which we trust less, differed from the projected form's by a median of 21%, and had the other sign for 6."}, "notes": ["These values belong to the calculated collinear order, which may well not be the real one, and another order would have others.", "The anisotropy is for 0 K, and includes the dipolar energy. We haven't tested the orbital moments against measurements.", "The remaining notes are on the crystal's structure and ground state.", "r²SCAN puts the magnetic metals Cr, Fe and Co too low in energy beside many of their compounds, so one that has been made can seem unstable, most of all where that element is among its competing phases.", "r²SCAN can give a metal moments that are too large, or that the real one lacks, and can choose the wrong order."], "values": {"anisotropy_constant_MJ_per_m3": -0.16, "anisotropy_energy_meV_per_magnetic_atom": -0.032, "easy_plane_at_right_angles_to": "c", "direction_is_clear_of_the_k_point_error": true, "field_that_turns_it_out_of_the_plane_T": 1.3, "spin_magnetisation_T": 0.32, "orbital_moments_μB": {"spins along c": {"Co": 0.045, "Ga": -0.001}, "spins along a": {"Co": 0.039, "Ga": -0.003}}}, "structure": {"cell": {"a": 6.471, "c": 3.083}, "sites": [["Co", "4g", 0.1484, 0.6484, 0], ["Zn", "2a", 0, 0, 0], ["Ga", "4h", 0.3503, 0.8503, 0.5]], "relaxed_in": "r²SCAN", "starting_structure": "a calculated one from the Alexandria database"}, "ground_state": {"method": "r²SCAN", "program": "dft", "energy_above_hull_meV_per_atom": 93, "magnetic_order": "ferromagnetic"}, "notes_on_the_results": {"notes": ["Spin–orbit coupling is added to the collinear state by second variation. In r²SCAN the spin moments within atomic spheres are Co 0.96 μB.", "The spins lie in the plane at right angles to c. Along c they cost 0.0323 meV per magnetic atom more, so K = −0.160 MJ/m³, to within about 0.036 from the k-points and how they are summed.", "In meV per magnetic atom, the energy along a less that along c is made of −0.0184 from spin–orbit coupling in second variation with smearing, −0.0144 from removing the smearing and +0.0005 from the dipolar fields between the atoms (without a sample's shape). Half the change in each element's spin–orbit energy is Co −0.0096, Zn +0.0183, Ga −0.0259. That splits what two elements cause together equally between them, and would add up to the first part if second order were exact. The shares leave out what removing the smearing adds, so they are at best a rough guide to which element causes the anisotropy.", "Orbital moments are means over a site's atoms, projected on orthogonalised (Löwdin) atomic orbitals, in second variation, and positive where parallel to the atom's spin.", "As a magnet it has no easy axis, and so no magnetic hardness.", "The dipolar part is summed over the spin density of the run without spin–orbit coupling. It leaves out each atom's field on itself, taking an atom to be all the points that lie nearest to it. With touching spheres as the atoms, it would be +0.0001 meV per magnetic atom, in place of +0.0005.", "In its projected form, r²SCAN sees the spin density only along the direction that is being tested, so a tilt of the spins away from that direction has no exchange field. Symmetry lets the spins cant when they lie along some of these directions. The projected form leaves out the energy of that canting, which can exceed the whole anisotropy, and reverse its sign.", "The finest k-mesh has 2,592 points. The directions' energies are summed on it by tetrahedra, which have no smearing but converge more slowly with the k-mesh. The density, the spin and orbital moments and the elements' shares have a Gaussian smearing of 0.1 eV. The PAW data and the cutoff, of 561 eV, are the defaults of the DFT code."]}, "run_times": {"this_property": ["r²SCAN single point (10 atoms, 324 k-points, spin-polarised): 26 s on 4 vCPUs (Intel Xeon).", "NumPy and SciPy, dipolar sum over the spin density: 6 s on 4 vCPUs (Intel Xeon).", "r²SCAN single point with force-theorem magnetic anisotropy, continued from the converged state (10 atoms, 324 k-points, 2,592-point k-mesh for the non-self-consistent bands, spin-polarised): 3.8 min on 4 vCPUs (Intel Xeon).", "Together these used 17 vCPU-minutes."]}}